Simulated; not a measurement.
{"formula": "GeO", "space_group": "Pca2_1", "property": "point defect", "of": {"defect": "Li on Ge's site"}, "method": {"name": "r²SCAN+rVV10 supercell at one k-point, searched from several starting structures in PBEsol, corrected for its size, and set against HSE06's band edges", "program": "VASP 6.6.1, with our DFT code for the band edges and the permittivity, and pydefect 0.10.1 for the correction", "known_error": "Twenty-four acceptors' levels were 0.26 eV from measured ones on average, and mostly too deep; formation energies were 0.5 eV off for Schottky and Frenkel pairs, nearly all in halides, and a like calculation of neutral oxygen vacancies was 0.8 eV off."}, "notes": ["Charges from +1 to −1 were calculated, in a supercell of 64 atoms whose images lie 10.5 Å apart. There, at one mean-value k-point, away from Γ, VASP relaxed eight defect structures with PBEsol, and then, with r²SCAN+rVV10, the best at each charge that the defect held. A relaxation stops, often at its first step in the second functional, once it is predicted to gain under 4 meV more in the first or 8 meV in the second, and that gain is counted. One that runs out of steps may have up to 50 meV left. The size correction (after Kumagai and Oba) uses a static permittivity of 8.1 to 11.7 by axis.", "The remaining notes are on the crystal's structure and ground state.", "The gap in r²SCAN+rVV10 is typically 20 to 30% too narrow, by our tests."], "caution": "Some of these results are doubtful; see the notes after them.", "values": {"host_band_gap_eV": 2.71, "stable_charges": [0, -1], "transition_levels": [{"charges": "0/-1", "above_valence_band_eV": 0.14, "below_conduction_band_eV": 2.57, "kind": "shallow acceptor"}], "formation_energy_with_fermi_level_at_valence_band_top_eV": {"0": 1.2, "-1": 1.34}, "formation_energy_with_fermi_level_in_mid_gap_eV": -0.01, "growth_for_these_energies": {"favours_the_defect": "most", "chemical_potentials_from_elements_at_0_K_eV": {"Li": -2.27, "Ge": 0.0}, "in_equilibrium_with": ["the phases into which the crystal would decompose, in its place", "elemental Ge", "solid GeO₂ from the Materials Project", "solid Li₂GeO₃ (structure by analogy)"]}}, "structure": {"cell": {"a": 5.054, "b": 5.268, "c": 4.739}, "sites": [["Ge", "4a", 0.0372, 0.22, 0], ["O", "4a", 0.1232, 0.0951, 0.369]], "relaxed_in": "r²SCAN+rVV10", "starting_structure": "a guess, made by putting other elements into another crystal's structure, and relaxing or resizing it with learned potentials"}, "ground_state": {"method": "r²SCAN+rVV10", "program": "our DFT code", "energy_above_hull_meV_per_atom": 170, "magnetic_order": "none"}, "notes_on_the_results": {"notes": ["Aligned by the mean electrostatic potential, HSE06's valence-band top lies 0.26 eV below r²SCAN+rVV10's, and its conduction-band bottom 0.29 eV above r²SCAN+rVV10's, whose gap is 2.16 eV with the supercell's settings. Unless it is said below, a deep level stays put while those edges move, so its depth changes by that edge's shift.", "The level (0/−1) is shallow: no deeper state of its hole was found by a search that began in PBEsol, and a hydrogen-like model with a calculated band mass of 1 free-electron masses binds it by roughly 0.14 eV.", "At a charge of −1, it has 3 O at 1.85 Å, where Ge had 3 O at 1.92 to 1.95 Å, and lies 0.4 Å off the site.", "These energies put the crystal 170 meV per atom above its competing phases of other formulas, so it is taken as level with them, which narrows the chemical potentials' range or fixes them.", "With the Fermi level at the valence-band top, the formation energy is 4.74 eV at a charge of +1. By these runs that charge is never stable, and in a larger cell the defect may not keep it.", "O₂ is taken as no richer than at 1000 K and 1 bar, and all else is at 0 K. With the Fermi level less than 1.37 eV below the conduction-band bottom its energy is below zero, so it would form until it had pushed the Fermi level back. No growth is in equilibrium with so unstable a crystal. Its own atoms' chemical potentials are on average 0.17 eV higher than those that are used, and one element's may be many times that, which would shift the formation energies, but not the levels.", "Only the nearest neighbours are listed, so longer bonds may be left out. HSE06 often makes so wide a gap too narrow, by a few tenths of an eV or, in the widest, by over 2 eV, so levels may lie further from one edge or both than is given, and one just inside the true gap may be missed. The edges' error also passes into the formation energies of charged states, and of those with a shallow or localised carrier."]}, "run_times": {"this_property": ["Our DFT code, r²SCAN single point, 2 runs (8 atoms): 8 s (96 k-points) and 16 s (300 k-points) on 4 vCPUs (AMD EPYC).", "Our DFT code, r²SCAN single point with band energies, 2 runs (8 atoms, 96 k-points): 10 s (bands at 21 k-points) and 19 s (bands at 114 k-points) on 4 vCPUs (AMD EPYC).", "Our DFT code, HSE06 single point with band energies (8 atoms, 5×5×5 k-mesh, bands at 2 k-points): 34 s on 16 vCPUs (AMD EPYC).", "Our DFT code, r²SCAN single point with band energies (8 atoms, 192 k-points, bands at 4 k-points): 9 s on 4 vCPUs (AMD EPYC).", "Our DFT code, r²SCAN DFPT Γ-point phonons, permittivity and Born charges with their ground state (8 atoms, 108 k-points, further k-points of its own for the field's response): 20 s on 16 vCPUs (AMD EPYC).", "pydefect, finite-size charge corrections, 7 runs: 2 s each on 4 vCPUs (AMD EPYC), summing to 14 s.", "Its runs, timed or not, include those on the perfect crystal, and any on an element, but not those behind its hull of competing phases."]}}